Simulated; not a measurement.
{"formula": "YZn2In", "space_group": "Pmma", "property": "Bader charges", "method": {"name": "r²SCAN, with Bader's analysis of the density", "program": "our DFT code", "known_error": "In our tests on over 100 crystals, our DFT code's and VASP's mean charges of an element differed by 0.01 e in the median, and by about 0.3 e at most, in perchlorates, where our DFT code's match a calculation with all the electrons."}, "notes": ["A Bader charge is not an oxidation state: in a salt it's usually smaller, and in an alloy it also counts how the atoms share the space.", "Our own script averages the atoms' charges, and gives any maximum of the density on a bond between two like atoms of a non-metal or metalloid to those atoms.", "Electrons between the atoms, as in an electride, count as an atom's unless the density has a maximum there."], "values": {"mean_charges_e": {"Y": 1.53, "Zn": -0.37, "In": -0.78}, "mean_basin_volumes_Å3": {"Y": 17.7, "Zn": 16.8, "In": 29.4}}, "structure": {"cell": {"a": 5.184, "b": 4.2, "c": 7.419}, "sites": [["Y", "2e", 0.25, 0, 0.3011], ["Zn", "2b", 0, 0.5, 0], ["Zn", "2e", 0.25, 0, 0.9007], ["In", "2f", 0.25, 0.5, 0.6434]], "relaxed_in": "r²SCAN", "starting_structure": "a calculated one from the Alexandria database"}, "ground_state": {"method": "r²SCAN", "program": "our DFT code", "energy_above_hull_meV_per_atom": 85, "magnetic_order": "none"}, "run_times": {"this_property": ["Our DFT code, r²SCAN single point with Bader charges (8 atoms, 540 k-points): 19 s on 4 vCPUs (AMD EPYC)."]}}